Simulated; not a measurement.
{"formula": "Dy4Co3Ga16", "space_group": "P4/mmm", "property": "Bader charges", "method": {"name": "r²SCAN, with Bader's analysis of the density", "program": "our DFT code", "known_error": "In our tests on ten compounds of lanthanides with 4f in the core, our DFT code's charge on the lanthanide was 0.03 to 0.08 e higher than VASP's, and no other element's differed by more."}, "notes": ["Sites are numbered by element in the order of the structure's list, and are given only where an element's atoms differ by 0.05 e or more.", "A Bader charge is not an oxidation state: in a salt it's usually smaller, and in an alloy it also counts how the atoms share the space.", "Our own script averages the atoms' charges, and gives any maximum of the density on a bond between two like atoms of a non-metal or metalloid to those atoms.", "Electrons between the atoms, as in an electride, count as an atom's unless the density has a maximum there.", "The remaining notes are on the crystal's structure and ground state.", "Dy is calculated as trivalent, with its 4f electrons held in the core, so their moment and levels are left out. Its PAW file is pslibrary's, regenerated with an added f projector that was set by agreement with VASP."], "structure": {"cell": {"a": 5.965, "c": 10.986}, "sites": [["Dy", "4i", 0, 0.5, 0.1952], ["Co", "1a", 0, 0, 0], ["Co", "2e", 0, 0.5, 0.5], ["Ga", "2g", 0, 0, 0.219], ["Ga", "2h", 0.5, 0.5, 0.1934], ["Ga", "4j", 0.2808, 0.2808, 0], ["Ga", "8r", 0.2494, 0.2494, 0.385]], "relaxed_in": "r²SCAN", "starting_structure": "a calculated one from the Materials Project"}, "values": {"mean_charges_e": {"Dy": 1.41, "Co": -0.54, "Ga": -0.25}, "charges_of_unlike_sites_e": {"Co1": -0.48, "Co2": -0.57, "Ga1": -0.44, "Ga2": -0.51, "Ga3": -0.37, "Ga4": -0.08}, "mean_basin_volumes_Å3": {"Dy": 16.1, "Co": 14.2, "Ga": 17.7}}, "ground_state": {"method": "r²SCAN", "program": "our DFT code", "energy_above_hull_meV_per_atom": 0, "magnetic_order_without_4f_moments": "none"}, "run_times": {"this_property": ["Our DFT code, r²SCAN single point with Bader charges (23 atoms, 216 k-points): 46 s on 16 vCPUs (AMD EPYC)."]}}